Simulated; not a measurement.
{"formula": "SrAg2TiF8", "space_group": "P2/m", "property": "lattice thermal conductivity", "of": {"temperature_K": 600}, "method": {"name": "the phonons' Boltzmann equation with three-phonon, four-phonon and isotope scattering, and wave-like tunnelling between branches, on forces from r²SCAN", "program": "The DFT code, phono3py 4.13 and FourPhonon 1.3, with our own scripts for the force constants", "known_error": "In our tests near 300 K, some in PBEsol, crystals that were too anharmonic for this method or had imaginary modes came out at 0.3 to 4 times the measured value."}, "notes": ["The crystal is taken as perfectly ordered, and any mixing of its elements on one kind of site, as in a solid solution, would usually lower the conductivity, and greatly if their masses differ widely.", "Wavevectors q are in the reciprocal axes of the conventional cell.", "The remaining notes are on the crystal's structure and ground state.", "r²SCAN puts Cu's and Ag's filled d levels too high, so such a compound's gap is typically 1 to 2 eV too narrow, and can close."], "caution": "Some of these results are doubtful; see the notes after them.", "structure": {"cell": {"a": 4.372, "b": 7.307, "c": 5.617, "beta": 95.18}, "sites": [["Ag", "2i", 0, 0.2542, 0], ["Sr", "1g", 0.5, 0, 0.5], ["Ti", "1h", 0.5, 0.5, 0.5], ["F", "2m", 0.0106, 0, 0.2595], ["F", "2n", 0.141, 0.5, 0.2956], ["F", "4o", 0.3763, 0.3069, 0.6942]], "relaxed_in": "r²SCAN", "starting_structure": "a calculated one from the Alexandria database"}, "values": {"conductivity_W_per_m_K": null}, "ground_state": {"method": "r²SCAN", "program": "dft", "energy_above_hull_meV_per_atom": 64, "magnetic_order": "none"}, "notes_on_the_results": {"notes": ["The conductivity isn't settled, since in displacements as large as thermal motion's at 600 K the cubic forces are 31.1% of the harmonic ones, and we trust force constants of the lattice at rest only up to 30%. The fitted force constants give no imaginary phonon.", "Its phonons' widths are on average 36.4% of their frequencies, counting none as over 100%, where we trust this perturbation theory only up to 8%. Without four-phonon scattering, whose calculated rates are unsure once they are so high, the mean width would be 20.8%. The solution itself came to 0.67 W/(m K), as a mean over directions. That and the figures below may be far off, and count as no values. In our tests, crystals that were too anharmonic mostly came out at 0.4 to 0.9 times their measured conductivities, but CuI at 4 times. The force constants were fitted to the forces in 118 randomly displaced supercells, with Born charges found by perturbation theory with r²SCAN.", "By direction, the solution came to 0.72 W/(m K) along a, 0.66 along b and 0.64 along c.", "The heat capacity is 2.68 MJ/(m³ K). In displacements as large as classical thermal motion's, the cubic forces are 31% of the harmonic ones. The strongest bonds set that figure, which says little of a loosely held atom. Over all the modes, most of which carry little heat, the phonons' widths are on average 36.4% of their frequencies, and would be 20.8% without four-phonon scattering. Four-phonon collisions make 41% of the scattering of those that carry the heat.", "Half of the heat is carried by phonons below 85 cm⁻¹, and nine tenths below 580, in a spectrum that reaches 658 and whose widest gap runs from 354 to 440. Half is carried by free paths of over 0.38 nm, in modes that hold 4.0% of the heat capacity. Half is carried by phonons that are faster than 1.7 km/s, and half by those that live longer than 0.17 ps. These medians follow whichever modes still carry the heat, so more scattering can raise them.", "By frequency, in steps of 100 cm⁻¹ from zero, the shares of the heat are 53, 13, 8, 4, 3, 12 and 7%. By branch, counted from the lowest at each wavevector, the first 6 carry 14, 16, 10, 3, 1 and 2%, and the other 30 together 52%.", "These are the 8 modes with the largest shares of the heat on this mesh of 693 wavevectors, each with its number of equivalent wavevectors, its frequency, speed and lifetime, and their joint share: branch 2 at q = (1/11, 0, 0), ×2, 14 cm⁻¹, 2.0 km/s, 11 ps, 3.2%; branch 3 at q = (0, 1/7, 0), ×2, 30 cm⁻¹, 4.2 km/s, 2.1 ps, 2.4%; branch 2 at q = (0, 1/7, 0), ×2, 14 cm⁻¹, 2.0 km/s, 7.1 ps, 2.0%; branch 3 at q = (1/11, 1/7, 0), ×4, 37 cm⁻¹, 3.4 km/s, 0.93 ps, 1.3%; branch 2 at q = (0, 0, 1/9), ×2, 11 cm⁻¹, 1.7 km/s, 5.9 ps, 1.2%; branch 3 at q = (0, 0, 1/9), ×2, 25 cm⁻¹, 3.8 km/s, 1.1 ps, 1.1%; branch 1 at q = (0, 1/7, 1/9), ×4, 15 cm⁻¹, 1.6 km/s, 3.4 ps, 1.1%; branch 2 at q = (0, 1/7, 1/9), ×4, 21 cm⁻¹, 2.1 km/s, 2.1 ps, 1.1%. The modes nearest Γ also stand for the longer waves that the mesh misses, so their shares, and those of the lowest frequencies, depend on the mesh. The four-phonon rates are sampled at random, so the lifetime and share of a mode that is scattered mostly that way can be far off.", "It would be 22% higher without four-phonon scattering, the same with one isotope of each element, and the same by relaxation times, which treat every collision as resisting the flow. Tunnelling between modes gives 74% of it, or 0.49 W/(m K), which is left out of the shares of the heat above. Our own correction for the longest sound waves, which phono3py's mesh samples poorly, gives 2% of the conductivity. In grains of 100 nm, whose walls scatter every phonon, it is 0.67 W/(m K), or 100% as much. That includes 0.50 W/(m K) of tunnelling, which was calculated again with the walls' scattering added to the modes' widths. Of the heat in those grains, tunnelling aside, half is carried below 91 cm⁻¹ and nine tenths below 581, and the lowest three branches carry 39%. With tunnelling, the conductivity within such a grain is 0.71 W/(m K) along a, 0.65 along b and 0.63 along c. Tunnelling isn't calculated again for the mean values without four-phonon scattering and with one isotope of each element, but is held at 0.49 W/(m K).", "By the fitted force constants, the lowest optical mode at Γ is 43 cm⁻¹, moving the atoms mostly along a, with 98% of its kinetic energy on Ag; and the lowest mode of the waves that double the cell, at q = (1/2, 0, 1/2), is 17 cm⁻¹, with 73% of its kinetic energy on Ag and 12% on F. Under 40 cm⁻¹ the fit can be off by tens of cm⁻¹, and can hide a weak instability. A mode can be low because its atoms are heavy, so these shares needn't show which atom is held most loosely.", "At 600 K its phonons are strongly damped. Heat then also shifts their frequencies, which is left out, and can change the value by a third or more.", "A separate calculation of its harmonic spectrum, by frozen waves, found no imaginary mode at its own wavevectors."]}, "run_times": {"this_property": ["Drawing of randomly displaced supercells: 3 s on 4 vCPUs (AMD EPYC).", "r²SCAN single point, 100 runs: from 7 s (48 atoms, 2×2×2 k-mesh) to 33 s (60 atoms, 3×3×3 k-mesh) on 16 vCPUs (AMD EPYC), summing to 21 min.", "r²SCAN single point, 22 runs (36 atoms, 12 k-points): 16 to 25 s each on 4 vCPUs (AMD EPYC), summing to 8.0 min.", "r²SCAN DFPT permittivity and Born charges with their ground state (12 atoms, 80 k-points, further k-points of its own for the field's response): 13 s on 16 vCPUs (AMD EPYC).", "phono3py and FourPhonon, phonon Boltzmann transport with three-phonon scattering and randomly sampled four-phonon processes, after a fit of force constants to given forces (12 atoms, 693 three-phonon q-points): 7.0 min on 16 vCPUs (AMD EPYC).", "Together these used 8.0 vCPU-hours."]}}